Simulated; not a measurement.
{"formula": "MgHg2Se3", "space_group": "Imm2", "property": "point defect", "of": {"defect": "Hg on Se's site", "site": ["Se", "4d", 0, 0.1619, 0.2479]}, "method": {"name": "HSE06 supercell at one k-point, with the atoms held where r²SCAN+rVV10 left them after a search in PBEsol, and corrected for its size", "program": "VASP 6.6.1, with our DFT code for the band gap and the permittivities, and pydefect 0.10.1 for the correction"}, "notes": ["Charges from +2 to −4 were calculated, in a supercell of 48 atoms whose images lie 10.5 Å apart. There, at one mean-value k-point, away from Γ, VASP relaxed 25 defect structures with PBEsol, and then, with r²SCAN+rVV10, the best at each charge that the defect held. A relaxation stops, often at its first step in the second functional, once it is predicted to gain under 4 meV more in the first or 8 meV in the second, and that gain is counted. One that runs out of steps may have up to 50 meV left. The size correction (after Kumagai and Oba) uses a static permittivity of 14.3 to 16.9 by axis, from our DFT code's perturbation theory with r²SCAN. That functional gives this crystal a direct gap of only 0.53 eV, so the permittivity is a rough one, from a coarse k-mesh that avoids the points of high symmetry. Of two sites it is on the one that is lowest at a charge of −4, by 0.34 eV in PBEsol. Its other charges were started only there, and on another site its levels may differ.", "Only the nearest neighbours are listed, so longer bonds may be left out.", "A shallow level's depth isn't the hybrid's own, since the model takes its mass and permittivity from the study in r²SCAN."], "caution": "The crystal's structure or ground state is in some doubt; see the notes after the results.", "structure": {"cell": {"a": 4.314, "b": 12.865, "c": 6.041}, "sites": [["Mg", "2a", 0, 0, 0], ["Hg", "4d", 0, 0.3343, 0.0058], ["Se", "2b", 0, 0.5, 0.2712], ["Se", "4d", 0, 0.1619, 0.2479]], "relaxed_in": "r²SCAN+rVV10", "starting_structure": "a calculated one from the Alexandria database"}, "values": {"host_band_gap_eV": 0.97, "stable_charges": [2, 1, 0], "transition_levels": [{"charges": "+2/+1", "above_valence_band_eV": 0.95, "below_conduction_band_eV": 0.02, "kind": "shallow donor"}, {"charges": "+1/0", "above_valence_band_eV": 0.97, "below_conduction_band_eV": 0.0, "kind": "shallow donor"}]}, "ground_state": {"method": "r²SCAN+rVV10", "program": "our DFT code", "energy_above_hull_meV_per_atom": 36, "magnetic_order": "none"}, "notes_on_the_results": {"notes": ["VASP then ran HSE06 on three of the defect's structures and on the perfect cell, with the atoms held. Those are the states that were stable in r²SCAN or might become so, and the hybrid hasn't tested any other charge. The valence-band top is the perfect cell's highest level, moved by r²SCAN's step from its k-point to the true top, and the gap of 1.0 eV is HSE06's by our DFT code. These values leave out spin–orbit coupling, which narrows the ground state's gap by 0.08 eV.", "As the Fermi level rises through the gap, the defect's charge goes from +2 to +1, then 0. (+2/+1) is shallow: no deeper state of its electron was found, and a hydrogen-like model with a calculated band mass of 0.091 free-electron masses binds it by roughly 0.021 eV. (+1/0) is shallow: no deeper state of its electron was found, and a hydrogen-like model with a calculated band mass of 0.091 free-electron masses binds it by under 0.01 eV. No negative state was found to be stable in the gap.", "Counting from the valence-band top, the study from r²SCAN+rVV10's energies, in the same gap, has (+2/+1) shallow, about 0.021 eV from the conduction-band bottom by a hydrogen-like model; (+1/0) shallow, under 0.01 eV from the conduction-band bottom by a hydrogen-like model.", "At a charge of +2, it has 1 Mg at 3.14 Å and 3 Hg at 3.16 Å, where Se had 1 Mg at 2.57 Å and 3 Hg at 2.66 Å.", "The remaining notes are on the crystal's structure and ground state.", "In r²SCAN+rVV10, a gap as narrow as this crystal's is often half the real one, or less."], "on_the_method": {"known_error": "This sort of defect wasn't checked systematically, but donors' levels deeper than 0.1 eV were 0.3 eV from measured ones on average, and anion vacancies' 0.5 eV."}}, "run_times": {"this_property": ["Our DFT code, r²SCAN single point, 2 runs (6 atoms): 7 s (72 k-points) and 12 s (240 k-points) on 4 vCPUs (Intel Xeon 6975P-C).", "Our DFT code, r²SCAN single point with band energies, 2 runs (6 atoms, 135 k-points): 13 s (bands at 4 k-points) and 34 s (bands at 136 k-points) on 4 vCPUs.", "Our DFT code, HSE06 single point (6 atoms, 135 k-points): 59 s on 16 vCPUs (AMD EPYC).", "Our DFT code, r²SCAN single point with band energies (6 atoms, 135 k-points, bands at 4 k-points): 7 s on 4 vCPUs (AMD EPYC).", "Our DFT code, r²SCAN DFPT permittivity and Born charges with their ground state (6 atoms, 48 k-points): 3.3 min on 4 vCPUs (Intel Xeon 6975P-C).", "Our DFT code, r²SCAN DFPT Γ-point phonons with their ground state (6 atoms, 48 k-points): 7.2 min on 4 vCPUs (AMD EPYC).", "pydefect, finite-size charge corrections, 32 runs: 2 to 3 s each on 4 vCPUs, summing to 71 s.", "Its runs, timed or not, include those on the perfect crystal, and the semilocal search for the defect's structures."]}}